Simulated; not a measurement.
{"formula": "CsTlMnCl4", "space_group": "P2_1/m", "property": "band gap", "method": {"name": "HSE06, without phonons or spin–orbit coupling, but for the values that name the coupling", "program": "dft", "known_error": "In our tests on 44 magnetic insulators of 3d metals, HSE06 missed the measured gap, mostly an edge of absorption, by 0.7 eV on average, and was usually too wide."}, "notes": ["HSE06's band edges were sought on its k-mesh, at points where the ground state's bands lie at or near their edges, and where its own levels pointed to a narrower gap. So a place that symmetry doesn't fix is usually taken from those bands, and is only rough.", "Excitations within a partly filled d shell can absorb light far below this gap.", "That is with the moments along c, and is only an estimate, since a magnet's band edges may be other states in the two methods.", "Coordinates of k are in the reciprocal axes of the conventional cell.", "The remaining notes are on the crystal's structure and ground state.", "r²SCAN+U+rVV10 can choose the wrong magnetic order, or give one to a crystal that really has none."], "structure": {"cell": {"a": 6.428, "b": 7.179, "c": 10.125, "beta": 113.59}, "sites": [["Cs", "2e", 0.1493, 0.25, 0.4047], ["Tl", "2e", 0.3248, 0.25, 0.984], ["Mn", "2e", 0.6788, 0.25, 0.788], ["Cl", "2e", 0.8804, 0.25, 0.0423], ["Cl", "2e", 0.9081, 0.25, 0.6586], ["Cl", "4f", 0.556, 0.4858, 0.2715]], "relaxed_in": "r²SCAN+U+rVV10 (U = 1.7 eV on Mn)", "starting_structure": "a calculated one from the Alexandria database"}, "values": {"band_gap_eV": 4.58, "gap_type": "indirect", "valence_top_at": "Γ", "conduction_bottom_at": "near k = (0.5, 0.3, 0)", "least_direct_gap_eV": 4.7, "least_direct_gap_at": "near k = (0.5, 0.3, 0)", "band_gap_with_spin_orbit_eV": 4.26, "sizes_of_the_largest_moments_within_atomic_spheres_μB": {"Mn": 4.29}}, "ground_state": {"method": "r²SCAN+U+rVV10", "program": "dft", "energy_above_hull_meV_per_atom": 54, "band_gap_eV": 3.84, "band_gap_with_spin_orbit_eV": 3.52, "magnetic_order": "antiferromagnetic"}, "notes_on_the_results": {"notes": ["The gap with spin–orbit coupling is HSE06's, less the 0.32 eV that the coupling takes from the gap in r²SCAN+U+rVV10 on this structure."]}, "run_times": {"this_property": ["HSE06 single point with band energies (14 atoms, 12 k-points, bands at 8 k-points, spin-polarised): 83 s on 16 vCPUs (AMD EPYC)."]}}